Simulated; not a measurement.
{"formula": "Ca2Ni3GaAs4", "space_group": "P-4m2", "property": "Bader charges", "method": {"name": "r²SCAN, with Bader's analysis of the density", "program": "our DFT code", "known_error": "In our tests on over 100 crystals, our DFT code's and VASP's mean charges of an element differed by 0.01 e in the median, and by about 0.3 e at most, in perchlorates, where our DFT code's match a calculation with all the electrons."}, "notes": ["Sites are numbered by element in the order of the structure's list, and are given only where an element's atoms differ by 0.05 e or more.", "A Bader charge is not an oxidation state: in a salt it's usually smaller, and in an alloy it also counts how the atoms share the space.", "Our own script averages the atoms' charges, and gives any maximum of the density on a bond between two like atoms of a non-metal or metalloid to those atoms.", "Electrons between the atoms, as in an electride, count as an atom's unless the density has a maximum there."], "structure": {"cell": {"a": 4.16, "c": 9.871}, "sites": [["Ca", "2g", 0, 0.5, 0.2634], ["Ni", "1a", 0, 0, 0], ["Ni", "2g", 0, 0.5, 0.6163], ["Ga", "1b", 0.5, 0.5, 0], ["As", "1c", 0.5, 0.5, 0.5], ["As", "1d", 0, 0, 0.5], ["As", "2g", 0, 0.5, 0.8531]], "relaxed_in": "r²SCAN", "starting_structure": "a calculated one from the Alexandria database"}, "values": {"mean_charges_e": {"Ca": 1.41, "Ni": -0.15, "Ga": 0.44, "As": -0.7}, "charges_of_unlike_sites_e": {"Ni1": -0.09, "Ni2": -0.18, "As1": -0.47, "As2": -0.45, "As3": -0.94}, "mean_basin_volumes_Å3": {"Ca": 13.3, "Ni": 14.3, "Ga": 15.6, "As": 21.4}}, "ground_state": {"method": "r²SCAN", "program": "our DFT code", "energy_above_hull_meV_per_atom": 112, "magnetic_order": "none"}, "run_times": {"this_property": ["Our DFT code, r²SCAN single point with Bader charges (10 atoms, 576 k-points): 54 s on 4 vCPUs (Intel Xeon)."]}}